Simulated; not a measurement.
{"formula": "BaY3Ir", "space_group": "P2_1/m", "property": "relaxed structure and formation energy", "method": {"name": "r²SCAN", "program": "dft", "known_error": "On alloys and other crystals with few anions or none in our tests, it missed measured formation enthalpies by 0.05 eV per atom and volumes by 1.5% on average. Its competing phases and elements may have used any of our builds. Put on one zero, their energies agreed within 0.13 meV per atom in nine of ten, but about one magnetic run in fifty ended in another state."}, "notes": ["A learned potential took the relaxation's first steps, and DFT finished it. No distortion of lower symmetry was looked for, except any that an order of spins or orbitals brings, so the crystal may be unstable against one.", "The values with spin–orbit coupling rest on a further run, with no atom moved and the spins started along c. All the others leave it out.", "The hull is built from a list of measured and predicted phases of these elements, in the same method. Most of those were relaxed by a learned potential and then loosely by DFT, which in a few left the potential's cell as it was.", "In our tests the cohesive energies of 22 transition metals missed by 0.4 eV per atom on average, and a compound carries its elements' errors in proportion.", "The states at the Fermi level are averaged over about 0.1 eV.", "A label such as Y1 counts that element's sites, in the structure's order.", "The formation energy is relative to bcc Ba, hcp Y (ferromagnetic in r²SCAN, unlike the real metal; the moments lower that metal by about 40 meV per Y atom) and fcc Ir.", "Our list of phases has no other structure of this formula, so none was compared."], "caution": "Some of these results are doubtful; see the notes after them.", "structure": {"cell": {"a": 9.284, "b": 3.782, "c": 9.726, "beta": 104.53}, "sites": [["Ba", "2e", 0.202, 0.25, 0.0245], ["Y", "2e", 0.5925, 0.25, 0.223], ["Y", "2e", 0.6637, 0.25, 0.5886], ["Y", "2e", 0.9762, 0.25, 0.3486], ["Ir", "2e", 0.2341, 0.25, 0.5857]], "relaxed_in": "r²SCAN", "before_relaxation": {"source": "a calculated one from the Alexandria database", "space_group": "P2_1/m", "cell": {"a": 9.266, "b": 3.804, "c": 9.5, "beta": 103.93}, "sites": [["Ba", "2e", 0.1984, 0.25, 0.0283], ["Y", "2e", 0.5921, 0.25, 0.2179], ["Y", "2e", 0.6599, 0.25, 0.5917], ["Y", "2e", 0.9778, 0.25, 0.3455], ["Ir", "2e", 0.2344, 0.25, 0.5868]]}}, "values": {"formation_energy_eV_per_atom": -0.386, "energy_above_hull_meV_per_atom": 94, "cohesive_energy_eV_per_atom": 4.69, "band_gap_eV": 0.0, "states_at_fermi_level_per_eV_per_atom": 0.82, "unenhanced_sommerfeld_coefficient_mJ_per_K2_per_mol_of_atoms": 1.93, "density_g_per_cm3": 5.99, "volume_Å3_per_atom": 33.06, "magnetic_order": "antiferromagnetic", "kind_of_order_is_decided_in_this_method": true, "net_moment_μB_per_formula_unit": 0.0, "formation_energy_with_spin_orbit_eV_per_atom": -0.379, "band_gap_with_spin_orbit_eV": 0.0, "states_at_fermi_level_with_spin_orbit_per_eV_per_atom": 0.78, "dimensions_of_bonding": 3, "is_polar": false, "nearest_neighbours_Å": {"Y–Ir": 2.85, "Ba–Y": 3.65}, "neighbours": {"Ba": "8 Y at 3.65 to 4.20 Å and 4 Ba (2 at 3.78 and 2 at 4.12 Å)", "Y1": "2 Ir at 2.85 Å (83° apart), 6 Y at 3.45 to 3.84 Å and 3 Ba (1 at 3.65 and 2 at 3.91 Å)", "Y2": "2 Ir at 2.86 Å (83° apart), 9 Y at 3.45 to 3.84 Å and 2 Ba at 4.12 Å [1 more Ir at 3.98 Å]", "Y3": "3 Ir (1 at 2.88 and 2 at 2.90 Å), 7 Y at 3.43 to 3.78 Å and 3 Ba (2 at 4.06 and 1 at 4.20 Å) [1 more Y at 4.15 Å]", "Ir": "7 Y at 2.85 to 2.90 Å"}, "shortest_distances_of_other_pairs_Å": {"Ir–Ir": 3.78}, "lowest_mixture_of_other_formulas": [{"formula": "Y5Ir2", "space_group": "C2/c", "share_of_atoms": 0.7, "formation_energy_eV_per_atom": -0.685, "structure_is_from": "the Materials Project"}, {"formula": "Ba", "share_of_atoms": 0.2}, {"formula": "Y", "share_of_atoms": 0.1}], "energy_above_that_mixture_meV_per_atom": 94}, "notes_on_the_results": {"notes": ["Only some starts reach its moments, and DFT often gives such a metal moments that the real one lacks, so this one's may not be real."]}, "run_times": {"relaxation_and_ground_state": ["The learned potential PET-MAD, first guess at the structure, which DFT may not use (10 atoms): 11 s on 4 vCPUs (AMD EPYC).", "r²SCAN single point, 5 runs (10 atoms): from 15 s (100 k-points, light settings) to 1.9 min (30 k-points, spin-polarised) on 4 vCPUs (Intel Xeon), summing to 4.0 min.", "r²SCAN single point, 20 runs: from 7 s (10 atoms, 270 k-points) to 3.2 min (10 atoms, 100 k-points, spin-polarised, light settings) on 16 vCPUs, summing to 15 min.", "r²SCAN relaxation, 2 runs: 13 s (10 atoms, 120 k-points, 6 steps) and 3.1 min (20 atoms, 60 k-points, spin-polarised, 5 steps) on 16 vCPUs.", "r²SCAN single point with band energies (20 atoms, 160 k-points, bands at 124 k-points, spin-polarised): 4.5 min on 16 vCPUs (Intel Xeon).", "r²SCAN single point with density of states (20 atoms, 36 k-points, 288-point k-mesh for the density of states, spin-polarised): 45 s on 16 vCPUs (AMD EPYC).", "r²SCAN+SOC single point with density of states (20 atoms, 36 k-points, 288-point k-mesh for the density of states): 5.8 min on 16 vCPUs (Intel Xeon).", "Together these used 8.2 vCPU-hours."]}}